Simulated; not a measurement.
{"formula": "As2S3", "space_group": "R-3m", "property": "refractive index and optical absorption", "method": {"name": "r²SCAN+rVV10 by independent particles, moved to HSE06's gap, without excitons, local fields, phonons or spin–orbit coupling", "program": "dft", "known_error": "In our tests on 54 crystals with direct gaps over 1.2 eV, it missed the refractive index measured below the gap by 3% on average, while Abbe numbers were about a quarter too high, and absorption near the edge was often only half the measured."}, "notes": ["Local fields would lower the index and the absorption most for light polarised perpendicular to its layers. In our tests on four layered semiconductors, that index less the one within the layers was 0.2 to 0.6 too high, so a large birefringence may be half the real one, and a small one many times too small or of the wrong sign.", "The onsets share the error of HSE06's gap. In our tests on 150 semiconductors to which it gave 1 to 4 eV, HSE06 missed the measured gap by 0.3 eV on average, and was up to about 1 eV too narrow in ionic ones."], "caution": "Some of these results are doubtful; see the notes after them.", "structure": {"cell": {"a": 3.609, "c": 27.071}, "sites": [["As", "6c", 0, 0, 0.3955], ["S", "3a", 0, 0, 0], ["S", "6c", 0, 0, 0.2211]], "relaxed_in": "r²SCAN+rVV10", "starting_structure": "a calculated one from the Open Quantum Materials Database"}, "values": {"refractive_index_at_long_wavelengths": 4.54, "electronic_permittivity": 20.6, "refractive_index_at_589_nm": 5.7, "refractive_index_at_589_nm_by_polarisation": {"across c": 6.1, "along c": 4.93}, "birefringence_at_long_wavelengths": 0.592, "birefringence_at_589_nm": 1.171, "abbe_number": null, "onset_of_direct_absorption_at_1_per_μm_eV": 1.42, "onset_above_band_gap_eV": 0.13, "onset_of_direct_absorption_at_10_per_μm_eV": 1.58, "direct_absorption_at_589_nm_per_μm": 40, "efficiency_of_an_ideal_solar_cell_0.5_μm_thick_by_direct_absorption_percent": 29.9}, "measured": ["Measured on As2S3 (P21/c): electronic permittivity 7.5.", "Measured on As2S3 (amorphous): refractive index 2.4 (infrared).", "Measured on As2S3 (amorphous, glass): refractive index 2.3815 (at 10000 nm).", "Measured on As2S3 (amorphous): refractive index 2.412 (at 3800 nm).", "Measured on As2S3 (phase not stated): refractive index 2.7.", "Measured on As2S3 (amorphous): refractive index 2.46 (at 1150 nm, 298 K).", "Measured on As2S3 (amorphous): refractive index 2.415.", "Measured on As2S3 (amorphous): refractive index 2.4 (at 2000 nm).", "Measured on As2S3 (orpiment, P21/c): size of the birefringence 0.62 (at 589 nm).", "Measured on As2S3 (orpiment, P21/c): size of the birefringence 0.6 (at 589 nm)."], "ground_state": {"method": "r²SCAN+rVV10", "program": "dft", "energy_above_hull_meV_per_atom": 100, "magnetic_order": "none"}, "notes_on_the_results": {"notes": ["Every transition is moved up by 0.30 eV, which makes the least direct gap 1.29 eV, as in HSE06. That is also its band gap, to within 0.02 eV.", "The transition across r²SCAN+rVV10's least direct gap, at Γ, is weak: its Kane energy 2|p|²/m is 0.34 eV, as a mean over polarisations (0.00 across c and 1.0 along c). The first transition at that point whose mean Kane energy is 1 eV or more lies 0.25 eV higher.", "The polarisations' onsets lie close together: their spread, from where one reaches 1 per μm to where all do, is 0.02 eV.", "Up to 8 eV, the mean ε₂, smoothed by 0.1 eV, has peaks of 30 at 2.5 eV, 36 at 3.3 eV and 3.5 at 7.0 eV.", "Light of 589 nm lies above the direct gap, so the index there is the real part of a complex one, which we haven't tested and which can change fast with the wavelength. The mean index doesn't rise from 656 nm to 486, where it is 5.68 and 5.03, so it has no Abbe number.", "Sunlight (AM1.5G) offers 36.3 mA/cm² above the band gap of 1.28 eV, of which a film 500 nm thick on a mirror, with no reflection at its front, absorbs 33.0. With only the radiative loss of a perfect absorber with that gap, a film's efficiency would be 29.9%.", "Spin–orbit coupling, which is left out, narrows the band gap by 0.06 eV, and may move the onsets by as much.", "The remaining notes are on the crystal's structure and ground state.", "The crystal lies 100 meV per atom above another structure of this formula, a measured one (COD 9008211) in space group P2_1/c.", "At its size, the gap in r²SCAN+rVV10 is typically 20 to 40% too narrow, by our tests, and can be under half the real one."]}, "run_times": {"this_property": ["HSE06 single point with band energies (5 atoms, 169 k-points, bands at 8 k-points): 15 s on 16 vCPUs (AMD EPYC).", "r²SCAN+rVV10 single point with independent-particle optics (5 atoms, 432 k-points, 45 bands, k·p interpolation between the k-points): 18 s on 4 vCPUs (AMD EPYC).", "r²SCAN+rVV10 single point with independent-particle optics (5 atoms, 432 k-points, 1 k-point for the optics, 8 empty bands): 10 s on 4 vCPUs (AMD EPYC).", "Together these used 5.9 vCPU-minutes."]}}